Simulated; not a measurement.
{"formula": "TbYNBr3", "space_group": "C2/m", "property": "band gap", "method": {"name": "HSE06, without phonons or spin–orbit coupling", "program": "our DFT code", "known_error": "In our tests on six semiconductors with 4f electrons in the core, HSE06's gap was narrower than the measured one, mostly an edge of absorption, by 0.35 eV on average and by up to 0.6."}, "notes": ["Real 4f levels can lie within the gap, and absorb light below it.", "Coordinates of k are in the reciprocal axes of the conventional cell.", "The remaining notes are on the crystal's structure and ground state.", "Tb is calculated as trivalent, with its 4f electrons held in the core, so their moment and levels are left out. Its PAW file is pslibrary's, regenerated with an added f projector that was set by agreement with VASP."], "structure": {"cell": {"a": 16.84, "b": 3.859, "c": 11.004, "beta": 121.23}, "sites": [["Tb", "4i", 0.1346, 0, 0.2867], ["Y", "4i", 0.4194, 0, 0.0447], ["N", "4i", 0.4263, 0, 0.8466], ["Br", "4i", 0.0483, 0, 0.7394], ["Br", "4i", 0.2249, 0, 0.1169], ["Br", "4i", 0.3376, 0, 0.4849]], "relaxed_in": "r²SCAN+rVV10", "starting_structure": "a calculated one from the Open Quantum Materials Database"}, "values": {"band_gap_eV": 2.78, "gap_type": "indirect", "valence_top_at": "zone-boundary point k = (0.5, 0.5, 0)", "conduction_bottom_at": "zone-boundary point k = (1, 0, 0)", "least_direct_gap_eV": 3.24, "least_direct_gap_at": "Γ"}, "ground_state": {"method": "r²SCAN+rVV10", "program": "our DFT code", "energy_above_hull_meV_per_atom": 8, "band_gap_eV": 2.07, "magnetic_order_without_4f_moments": "none"}, "run_times": {"this_property": ["Our DFT code, HSE06 single point with band energies (12 atoms, 36 k-points, bands at 4 k-points): 2.2 min on 16 vCPUs (Intel Xeon)."]}}